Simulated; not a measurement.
{"formula": "CrFe5", "space_group": "C2/m", "property": "magnetic ground state among collinear orders", "method": {"name": "r²SCAN", "program": "dft", "known_error": "On metals of V to Ni other than oxides and halides in our tests, it told rightly whether a magnet has a net moment or is an antiferromagnet in 82 of 96, made strong magnets' net moments 14% too large on average, and gave moments to 13 of 22 that have no magnetic order. Its competing phases and elements may have used any of our builds. Put on one zero, their energies agreed within 0.13 meV per atom in nine of ten, but about one magnetic run in fifty ended in another state."}, "notes": ["The moments are spins alone, and a site's is that within a sphere whose radius is about 0.4 of its atom's shortest bond.", "A label such as Fe1 counts that element's sites, in the structure's order.", "Moments that are too large can reverse the polarisation's sign, as they do in iron.", "r²SCAN puts the magnetic metals Cr, Fe and Co too low in energy beside many of their compounds, so one that has been made can seem unstable, most of all where that element is among its competing phases.", "In our tests r²SCAN made most magnetic metals' net moments too large, a few by over half. A weak moment can be several times too large, and even a large one may not be real."], "caution": "Some of these results are doubtful; see the notes after them.", "structure": {"cell": {"a": 9.052, "b": 2.899, "c": 5.717, "beta": 108.61}, "sites": [["Cr", "2a", 0, 0, 0], ["Fe", "2c", 0, 0, 0.5], ["Fe", "4i", 0.3311, 0, 0.1689], ["Fe", "4i", 0.3335, 0, 0.6628]], "relaxed_in": "r²SCAN", "starting_structure": "a calculated one from the Alexandria database"}, "values": {"magnetic_order": "ferrimagnetic", "kind_of_order_is_decided_in_this_method": true, "net_moment_μB_per_formula_unit": 10.43, "magnetisation_T": 1.71, "site_moments_μB": {"Cr": -2.38, "Fe1": 2.7, "Fe3": 2.74, "Fe2": 2.71}, "spin_polarisation_at_fermi_level_percent": -20, "list_of_orders": [{"order": "the ground state's order (spins opposed in none of the Fe3–Fe3 pairs at 2.46 Å, none of the Fe1–Fe3 pairs at 2.48 Å, none of the Fe2–Fe3 pairs at 2.48 Å, none of the Fe2–Fe2 pairs at 2.49 Å and all of the Cr–Fe3 pairs at 2.50 Å)", "energy_meV_per_magnetic_atom": 0}, {"order": "spins opposed in none of the Fe3–Fe3 pairs at 2.46 Å, none of the Fe1–Fe3 pairs at 2.48 Å, none of the Fe2–Fe3 pairs at 2.48 Å, all of the Fe2–Fe2 pairs at 2.49 Å and half of the Cr–Fe3 pairs at 2.50 Å (1.8 μB on Cr)", "energy_meV_per_magnetic_atom": 129}, {"order": "spins opposed in none of the Fe3–Fe3 pairs at 2.46 Å, none of the Fe1–Fe3 pairs at 2.48 Å, half of the Fe2–Fe3 pairs at 2.48 Å, all of the Fe2–Fe2 pairs at 2.49 Å and all of the Cr–Fe3 pairs at 2.50 Å", "energy_meV_per_magnetic_atom": 211}, {"order": "spins opposed in all of the Fe3–Fe3 pairs at 2.46 Å, half of the Fe1–Fe3 pairs at 2.48 Å, half of the Fe2–Fe3 pairs at 2.48 Å, none of the Fe2–Fe2 pairs at 2.49 Å and half of the Cr–Fe3 pairs at 2.50 Å", "energy_meV_per_magnetic_atom": 214}]}, "ground_state": {"method": "r²SCAN", "program": "dft", "energy_above_hull_meV_per_atom": 51}, "notes_on_the_results": {"notes": ["By their coarse meshes of k-points, the list's energies can be several meV off.", "The polarisation is averaged over about 0.1 eV, and is negative since it favours the minority spin.", "The crystal's relaxation began in space group Cm with 6 atoms in the primitive cell, and ended within 0.03 Å of the higher symmetry of space group C2/m.", "Spins are parallel out to 2.48 Å, and opposed in all of the Cr–Fe3 pairs at 2.50 Å and in all of the Cr–Fe2 pairs at 2.51 Å.", "This is the lowest state found from 43 collinear starts. The list's distances and energies, per Cr or Fe atom, are from rougher runs with fewer k-points, on the structure relaxed from parallel spins. Some spins of a parallel start turned over by themselves, so there is no relaxed parallel state to compare with. The list leaves out further states, from +235 up."]}}